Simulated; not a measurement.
{"formula": "VO(PO4)", "space_group": "P4/n", "property": "point defect", "of": {"defect": "F on O's site", "site": ["O", "8g", 0.0486, 0.7272, 0.7845]}, "method": {"name": "r²SCAN+rVV10 supercell at one k-point, searched from several starting structures in PBEsol, corrected for its size, and set against HSE06's band edges", "program": "VASP 6.6.1, with our DFT code for the band edges and the permittivity, and pydefect 0.10.1 for the correction", "known_error": "Twenty donors' levels were 0.15 eV from measured ones on average, but the seven deeper than 0.1 eV were 0.4 off and the worst 1.4; formation energies were 0.5 eV off for Schottky and Frenkel pairs, nearly all in halides, and a like calculation of neutral oxygen vacancies was 0.8 eV off."}, "notes": ["Charges from +1 to −1 were calculated, in a supercell of 84 atoms whose images lie 9.7 Å apart. There, at one mean-value k-point, away from Γ, VASP relaxed eleven defect structures with PBEsol, and then, with r²SCAN+rVV10, the best at each charge that the defect held. A relaxation stops, often at its first step in the second functional, once it is predicted to gain under 4 meV more in the first or 8 meV in the second, and that gain is counted. One that runs out of steps may have up to 50 meV left. The size correction (after Kumagai and Oba) uses a static permittivity of 3.8 to 18.3 by axis. Of two sites it is on the one that is lowest at a charge of +1, by 0.04 eV in PBEsol. Its other charges were started only there, and on another site its levels may differ.", "Only the nearest neighbours are listed, so longer bonds may be left out. In such a compound of V, HSE06's gap may be too wide as well as too narrow, and the levels' depths err with it. The edges' error also passes into the formation energies of charged states, and of those with a shallow or localised carrier.", "The remaining notes are on the crystal's structure and ground state.", "The gap in r²SCAN+rVV10 is typically 20 to 30% too narrow, by our tests."], "caution": "Some of these results are doubtful; see the notes after them.", "structure": {"origin_choice": 2, "cell": {"a": 6.16, "c": 4.156}, "sites": [["V", "2c", 0.25, 0.25, 0.1235], ["P", "2a", 0.25, 0.75, 0], ["O", "2c", 0.25, 0.25, 0.7458], ["O", "8g", 0.0486, 0.7272, 0.7845]], "relaxed_in": "r²SCAN+rVV10", "starting_structure": "a calculated one from the Materials Project"}, "values": {"host_band_gap_eV": 3.1, "stable_charges": [1, 0], "further_charges_may_be_stable": true, "transition_levels": [{"charges": "+1/0", "above_valence_band_eV": 2.11, "below_conduction_band_eV": 0.99, "kind": "electron localised at the defect"}], "formation_energy_with_fermi_level_at_valence_band_top_eV": {"+1": -1.44, "0": 0.68}, "formation_energy_with_fermi_level_in_mid_gap_eV": 0.11, "growth_for_these_energies": {"favours_the_defect": "most", "chemical_potentials_from_elements_at_0_K_eV": {"F": -2.37, "O": -1.1}, "in_equilibrium_with": ["solid V(PO₄)F from the Materials Project"]}, "unpaired_electrons": {"+1": 0, "0": 1}, "capture_of_a_carrier": {"charge_before": 0, "captures": "hole", "zero_phonon_line_eV": 2.11, "relaxation_energy_eV": 0.83, "mean_phonon_energy_meV": 100, "huang_rhys_factor": 8.3, "classical_barrier_to_nonradiative_capture_eV": 0.5, "emission_peak_if_radiative_eV": 1.28, "emission_width_at_300_K_eV": 0.69}}, "ground_state": {"method": "r²SCAN+rVV10", "program": "our DFT code", "energy_above_hull_meV_per_atom": 21, "magnetic_order": "none"}, "notes_on_the_results": {"notes": ["Aligned by the mean electrostatic potential, HSE06's valence-band top lies 0.73 eV below r²SCAN+rVV10's, and its conduction-band bottom 0.56 eV above r²SCAN+rVV10's, whose gap is 1.81 eV with the supercell's settings. Unless it is said below, a deep level stays put while those edges move, so its depth changes by that edge's shift.", "At the level (+1/0) the electron is localised on a single V (one with 1 F and 5 O neighbours). Its energy is taken from the orbital that it fills, in the distorted cell with that orbital empty, since r²SCAN would spread it out, and moves with the conduction-band bottom from r²SCAN to HSE06. It isn't known whether the defect can turn negative, since no starting structure put a second electron into the first one's distortion.", "At a charge of +1, it has 1 P at 1.61 Å and 1 V at 2.18 Å, where O had 1 P at 1.54 Å and 1 V at 1.88 Å. At a charge of 0 the defect has the localised electron. 81% of its orbital is on one V. The V's 5 bonds to O, of 1.59 to 2.49 Å, lengthen by between 0.01 and 0.11 Å, and its bond to F, of 2.18 Å, shortens by 0.06 Å.", "At a charge of 0 the defect can capture a hole from the valence-band top, which frees 2.11 eV. The atoms then move, by 1.7 amu^½ Å in mass-weighted distance, and give 0.83 eV to phonons, so the emission peaks at 1.28 eV. Of that relaxation, 0.29 eV is the correction for the cell's size, mostly for the ions' polarisation beyond it. The motion and its forces are only those within the cell. By the forces that set off that motion, the phonons' mean energy is 100 meV, and so the Huang–Rhys factor is 8.3. That makes the band 0.68 eV wide at half its height in the cold, and 0.69 eV at 300 K. The two states' parabolas cross 0.50 eV up, which is the classical barrier to capture without light. Any error in HSE06's gap passes into these energies. Stiff modes rule the phonons' mean energy, so the Huang–Rhys factor is a lower bound. The hole is taken from its band's edge, though by this method it first traps itself in this crystal, by perhaps 0.22 eV, which would lower the zero-phonon line by as much. In our tests in GaN, this method's emission peaks were 0.15 to 0.9 eV too low.", "At a charge of −1 the extra electrons spread widely from each of the search's usual starting structures that settled in PBEsol, whose conduction band lies too low. So four distorted starting structures were relaxed again at a k-point where that band lies 0.08 eV higher. None gave a settled structure with those electrons localised in the gap. A DX centre isn't ruled out.", "By this method an electron also traps itself in the perfect crystal, by 0.54 eV, so no more than the rest of its depth binds it to the defect.", "F₂ and O₂ are taken as no richer than at 1000 K and 1 bar, and all else is at 0 K. With the Fermi level less than 1.44 eV above the valence-band top its energy is below zero, so it would form until it had pushed the Fermi level back.", "The remaining notes are on the crystal's structure and ground state.", "The crystal lies 21 meV per atom above another structure of this formula, one from the Materials Project in space group P4/n too but with its atoms arranged differently."]}, "run_times": {"this_property": ["Our DFT code, r²SCAN single point, 2 runs (14 atoms): 7 s (54 k-points) and 11 s (216 k-points) on 4 vCPUs (AMD EPYC).", "Our DFT code, r²SCAN single point with band energies, 3 runs (14 atoms): from 6 s (54 k-points, bands at 6 k-points) to 12 s (54 k-points, bands at 67 k-points) on 4 vCPUs (AMD EPYC), summing to 28 s.", "Our DFT code, HSE06 single point with band energies (14 atoms, 54 k-points, bands at 1 k-point): 34 s on 16 vCPUs (AMD EPYC).", "Our DFT code, r²SCAN DFPT Γ-point phonons, permittivity and Born charges with their ground state (14 atoms, 90 k-points, further k-points of its own for the field's response): 34 s on 16 vCPUs (AMD EPYC).", "pydefect, finite-size charge corrections, 13 runs: 2 to 3 s each on 4 vCPUs (Intel Xeon), summing to 29 s.", "Its runs, timed or not, include those on the perfect crystal, and any on an element, but not those behind its hull of competing phases."]}}